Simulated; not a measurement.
{"material": "amorphous SiO₂/largely crystalline HfO₂ with an oxide layer of 50% Al and 50% Y", "family": "dipole layers between amorphous silica and largely crystalline hafnia", "design": {"dopant": "Y", "codopant": "Al", "share": 50}, "added_cations_1e14_per_cm2": {"Al": 3.63, "Y": 3.63}, "method": "Learned potentials made this structure. NEP89 quenched the two films, and PET-MAD relaxed them, and then, with every mass set to 25 u, melted the middle of the stack at 5000 K, held it at 3200 K for 4.5 ps, cooled it to 1400 K in 9 ps and then to 100 K, and relaxed it. r²SCAN at 500 eV (PAW, Γ point, dipole correction) then relaxed it for up to 12 steps, towards 0.12 eV/Å. Atoms tagged 0 stayed where the potentials put them, and those tagged 2 moved as one body. The undoped stacks' and crystalline oxides' values were calculated beforehand in the DFT code, with the same PAW files. A threshold shift is the vacuum step of a blank, which is the same stack with a layer of HfO₂, less this stack's.", "check_against_measurements": "This method missed its check: for six elements, differences between mean shifts were 0.32 V off, where 0.25 was allowed and predicting no change gives 0.44. That supports a large change's direction, and not its size. The other quantities are unchecked. Measured with Al alone, in other stacks: +40 mV for each 10¹⁴/cm² (Suarez-Segovia et al., IEEE Electron Device Letters), and +0.12 V for 0.56 nm of its oxide (Zheng et al., IEEE Transactions on Electron Devices, 2022). Measured with Y alone, in other stacks: −0.14 V for 0.1 nm of its oxide, and −0.22 V for 0.7 nm (Zheng et al., IEEE Transactions on Electron Devices, 2022).", "limits": "There is no silicon channel, gate metal or fixed charge, and the layer was put at the interface by hand. The potentials have no explicit long-range electrostatics. PET-MAD's energies favour large dipoles more than r²SCAN's do, so it probably exaggerates differences between layers. The slab's free faces can set its gap. The melt's height is fixed by an assumed volume for each oxide, which the added thickness mostly repeats.", "note": "This is one small glass. Its step scatters from glass to glass by 0.6 to 1.2 V, depending on the layer, so only the mean of many is a prediction. A state's shares are as the DFT code divides it among the atoms, and another division would give other shares.", "zero_of_the_shifts": "The blank only adds HfO₂ to HfO₂, which should shift nothing, yet its vacuum step lies 0.26 ± 0.05 V from that of the stack with no layer, for an unknown cause. So the zero of these shifts is unsure by about that much, and those from the blank were mostly more negative than the measured ones. This layer's mean shift is negative from the blank and positive from the stack with no layer, so the calculation doesn't show which way it moves a threshold.", "threshold_shift_of_all_cells_V": {"mean": -0.181, "standard_error": 0.07, "cells": 128, "mean_from_the_stack_with_no_layer": 0.084}, "r2SCAN": {"vacuum_step_hafnia_less_silica_eV": -0.303, "slab_gap_eV": 3.961, "highest_filled_state_shares": {"O": 0.95, "Si": 0.0, "Hf": 0.05, "Al": 0.0, "Y": 0.0}, "lowest_empty_state_shares": {"O": 0.52, "Si": 0.06, "Hf": 0.28, "Al": 0.04, "Y": 0.1}, "threshold_shift_V": -1.197, "largest_force_left_eV_per_angstrom": 0.072, "dopants": {"Al": {"effective_coordination_number": 4.28, "oxygen_bond_angstrom": 1.816, "share_of_its_oxygens_on_Si": 0.38, "share_of_its_oxygens_on_Hf": 0.69}, "Y": {"effective_coordination_number": 4.85, "oxygen_bond_angstrom": 2.24, "share_of_its_oxygens_on_Si": 0.57, "share_of_its_oxygens_on_Hf": 0.52}}, "Si_O_Si_bridges": 40, "oxygens_on_one_Si": 16, "O_O_bonds": 0}, "structure_from_the_learned_potentials": {"cell_angstrom": [10.5, 10.5, 29.0], "elements": "O Si O O O O Si O O O Si O O O Si O O Si O Si O Si O O O Si O Si Si O Si Si O O O O Si O O O O O Si O O O O O Si Si Si Si O O O O O O O O Si O O Si Si Si O O Si O Si O O Hf O Hf Hf Hf Hf O Hf O Hf Hf O O Hf O Hf O Hf O Hf O O Hf O O O Hf O Hf O O O O O O O O O O Hf O O O O O O O O O O O Hf Hf Hf O Hf O O Hf O O O O Hf O Hf O Hf O O O O Al O Al O O O O O Y Al Al O O O O O Y Y Y", "tags": "01010000100110100100010101110100001000111101111011010101101111101001001111221122122112121211222211111221222112212122211112221221111212111222212111111111111111111111", "positions_angstrom": [[2.121, 7.28, 5.316], [5.808, 8.541, 9.955], [10.264, 1.556, 8.051], [0.974, 9.888, 17.638], [2.691, 8.242, 7.806], [8.355, 8.876, 6.871], [4.831, 10.38, 6.2], [0.05, 10.174, 6.091], [6.55, 7.208, 10.473], [6.27, 8.581, 8.439], [0.687, 0.964, 6.828], [1.419, 7.594, 12.767], [1.362, 2.994, 10.086], [10.127, 7.461, 5.687], [0.475, 7.52, 11.408], [0.096, 8.623, 8.103], [5.405, 4.219, 6.466], [6.169, 5.648, 10.109], [1.073, 3.748, 7.656], [0.381, 2.865, 8.81], [3.674, 9.359, 5.622], [8.517, 3.483, 10.544], [3.021, 3.514, 5.793], [9.844, 6.469, 11.774], [0.8, 4.905, 5.332], [2.783, 10.195, 13.756], [6.16, 8.829, 15.388], [1.359, 7.786, 14.396], [0.868, 6.426, 5.9], [8.289, 0.494, 15.444], [1.425, 3.586, 6.081], [3.498, 0.993, 8.423], [4.831, 1.484, 5.726], [4.603, 10.494, 7.792], [5.877, 10.106, 10.657], [6.742, 6.724, 6.709], [9.913, 8.779, 6.641], [4.023, 2.496, 8.025], [3.422, 0.655, 10.019], [1.821, 2.931, 12.688], [3.826, 10.219, 12.487], [7.02, 4.782, 13.352], [6.857, 8.356, 6.953], [7.517, 4.766, 10.285], [4.365, 4.702, 13.72], [9.46, 3.53, 9.248], [5.196, 5.28, 11.357], [1.055, 6.288, 7.519], [5.581, 5.386, 12.921], [6.084, 2.096, 15.391], [1.317, 7.613, 8.409], [6.764, 8.044, 14.002], [0.813, 2.128, 5.678], [5.658, 6.848, 13.737], [2.126, 0.716, 7.57], [1.315, 10.349, 13.12], [0.147, 1.243, 11.288], [6.137, 9.443, 5.957], [7.726, 2.191, 10.984], [1.312, 7.269, 10.007], [4.204, 10.05, 10.923], [9.774, 3.65, 11.781], [0.0, 8.596, 14.978], [5.452, 5.758, 7.08], [0.063, 10.38, 12.103], [3.242, 7.932, 6.288], [4.287, 6.706, 6.473], [4.185, 8.529, 10.312], [4.372, 2.923, 6.482], [5.309, 5.519, 8.686], [0.711, 2.752, 11.566], [6.815, 9.09, 12.846], [2.708, 1.122, 18.802], [3.261, 3.056, 14.163], [2.569, 3.398, 21.663], [4.32, 4.812, 22.148], [3.712, 6.287, 18.562], [8.187, 5.624, 18.151], [4.319, 10.059, 22.162], [6.074, 5.924, 21.868], [6.529, 8.425, 19.649], [9.568, 3.394, 21.667], [0.819, 4.809, 22.148], [0.786, 4.874, 16.476], [9.947, 6.405, 17.049], [2.569, 0.672, 21.866], [9.566, 9.837, 18.711], [4.318, 8.685, 23.634], [2.432, 9.52, 19.302], [7.815, 3.436, 23.621], [1.889, 0.898, 16.802], [2.13, 3.752, 15.418], [9.57, 2.143, 23.25], [2.568, 8.646, 21.678], [4.316, 3.44, 23.619], [0.82, 10.057, 22.162], [4.817, 3.082, 15.633], [5.112, 7.134, 19.578], [1.09, 2.615, 17.587], [9.254, 2.388, 16.264], [4.421, 9.989, 19.954], [7.821, 4.81, 22.152], [0.819, 6.244, 23.679], [7.977, 9.916, 19.972], [4.32, 1.001, 23.679], [6.066, 3.399, 21.664], [6.067, 8.647, 21.679], [0.806, 4.085, 19.995], [7.866, 4.388, 19.916], [0.82, 1.0, 23.68], [0.822, 3.438, 23.619], [0.255, 1.059, 15.538], [2.57, 7.391, 23.258], [4.098, 4.642, 19.965], [7.825, 6.243, 23.682], [9.569, 0.666, 21.871], [6.071, 0.672, 21.868], [7.512, 6.392, 16.42], [8.046, 7.258, 19.237], [5.991, 1.59, 13.87], [0.63, 9.995, 20.063], [9.571, 5.922, 21.864], [9.567, 8.643, 21.677], [4.319, 6.245, 23.678], [5.922, 3.597, 19.502], [7.818, 10.057, 22.164], [6.07, 2.148, 23.249], [2.385, 7.646, 18.82], [2.463, 3.297, 19.178], [6.514, 1.745, 19.243], [9.361, 3.94, 17.666], [2.57, 2.148, 23.248], [4.388, 2.769, 18.36], [2.568, 5.924, 21.863], [5.969, 0.887, 16.514], [9.94, 3.984, 15.121], [4.926, 0.823, 18.429], [7.82, 0.998, 23.684], [9.571, 7.39, 23.258], [0.82, 8.685, 23.634], [6.071, 7.393, 23.259], [2.356, 4.887, 17.872], [7.815, 8.684, 23.635], [6.091, 9.332, 17.839], [3.642, 9.913, 17.217], [7.178, 9.996, 16.446], [1.333, 6.367, 15.137], [4.811, 8.658, 16.658], [2.688, 8.801, 14.63], [9.22, 1.161, 18.081], [7.379, 3.019, 15.783], [3.021, 0.947, 14.778], [4.466, 6.932, 16.76], [9.553, 2.862, 19.571], [8.968, 7.494, 16.027], [9.794, 10.257, 14.826], [8.656, 9.004, 16.982], [10.443, 9.073, 11.199], [9.307, 0.02, 13.118], [8.264, 7.417, 14.32], [6.224, 4.848, 17.949], [9.119, 5.267, 13.39], [5.756, 5.2, 15.848], [7.204, 0.64, 12.408]]}, "structure_after_r2SCAN": {"cell_angstrom": [10.5, 10.5, 29.0], "elements": "O Si O O O O Si O O O Si O O O Si O O Si O Si O Si O O O Si O Si Si O Si Si O O O O Si O O O O O Si O O O O O Si Si Si Si O O O O O O O O Si O O Si Si Si O O Si O Si O O Hf O Hf Hf Hf Hf O Hf O Hf Hf O O Hf O Hf O Hf O Hf O O Hf O O O Hf O Hf O O O O O O O O O O Hf O O O O O O O O O O O Hf Hf Hf O Hf O O Hf O O O O Hf O Hf O Hf O O O O Al O Al O O O O O Y Al Al O O O O O Y Y Y", "tags": "01010000100110100100010101110100001000111101111011010101101111101001001111221122122112121211222211111221222112212122211112221221111212111222212111111111111111111111", "positions_angstrom": [[2.121, 7.28, 5.316], [5.781, 8.518, 9.949], [10.264, 1.556, 8.051], [0.778, 9.725, 17.499], [2.691, 8.242, 7.806], [8.355, 8.876, 6.871], [4.831, 10.38, 6.2], [0.05, 10.174, 6.091], [6.523, 7.184, 10.474], [6.27, 8.581, 8.439], [0.687, 0.964, 6.828], [1.323, 7.53, 12.683], [1.339, 2.981, 10.092], [10.127, 7.461, 5.687], [0.379, 7.449, 11.341], [0.096, 8.623, 8.103], [5.405, 4.219, 6.466], [6.154, 5.625, 10.096], [1.073, 3.748, 7.656], [0.381, 2.865, 8.81], [3.674, 9.359, 5.622], [8.472, 3.434, 10.504], [3.021, 3.514, 5.793], [9.76, 6.38, 11.691], [0.8, 4.905, 5.332], [2.653, 10.107, 13.677], [5.964, 8.725, 15.251], [1.206, 7.7, 14.305], [0.868, 6.426, 5.9], [8.075, 0.362, 15.253], [1.425, 3.586, 6.081], [3.498, 0.993, 8.423], [4.831, 1.484, 5.726], [4.603, 10.494, 7.792], [5.813, 10.096, 10.614], [6.742, 6.724, 6.709], [9.913, 8.779, 6.641], [4.023, 2.496, 8.025], [3.384, 0.631, 10.008], [1.716, 2.773, 12.658], [3.747, 10.12, 12.452], [6.899, 4.717, 13.298], [6.857, 8.356, 6.953], [7.496, 4.74, 10.276], [4.249, 4.607, 13.619], [9.445, 3.519, 9.231], [5.122, 5.208, 11.267], [1.055, 6.288, 7.519], [5.464, 5.302, 12.836], [5.909, 2.007, 15.296], [1.317, 7.613, 8.409], [6.604, 7.978, 13.876], [0.813, 2.128, 5.678], [5.507, 6.792, 13.572], [2.126, 0.716, 7.57], [1.228, 10.266, 12.967], [0.061, 1.169, 11.148], [6.137, 9.443, 5.957], [7.646, 2.148, 10.908], [1.293, 7.232, 9.986], [4.147, 9.998, 10.895], [9.698, 3.557, 11.757], [-0.16, 8.501, 14.841], [5.452, 5.758, 7.08], [-0.038, 10.309, 11.978], [3.242, 7.932, 6.288], [4.287, 6.706, 6.473], [4.153, 8.482, 10.273], [4.372, 2.923, 6.482], [5.309, 5.519, 8.686], [0.623, 2.659, 11.526], [6.701, 9.062, 12.753], [2.497, 0.974, 18.665], [3.15, 2.961, 14.107], [2.371, 3.242, 21.514], [4.121, 4.656, 22.0], [3.521, 6.152, 18.421], [7.994, 5.485, 18.02], [4.121, 9.903, 22.013], [5.876, 5.768, 21.72], [6.313, 8.298, 19.506], [9.37, 3.238, 21.518], [0.621, 4.653, 22.0], [0.613, 4.756, 16.374], [9.758, 6.29, 16.918], [2.371, 0.516, 21.717], [9.373, 9.689, 18.591], [4.12, 8.529, 23.485], [2.243, 9.374, 19.177], [7.617, 3.28, 23.473], [1.7, 0.732, 16.685], [2.005, 3.715, 15.306], [9.372, 1.987, 23.102], [2.37, 8.49, 21.53], [4.118, 3.284, 23.471], [0.622, 9.901, 22.013], [4.666, 3.007, 15.584], [4.9, 7.003, 19.45], [0.904, 2.483, 17.42], [9.105, 2.261, 16.142], [4.236, 9.843, 19.805], [7.623, 4.654, 22.003], [0.621, 6.088, 23.531], [7.775, 9.775, 19.822], [4.122, 0.845, 23.53], [5.868, 3.243, 21.516], [5.869, 8.491, 21.53], [0.598, 3.918, 19.847], [7.672, 4.246, 19.769], [0.622, 0.843, 23.532], [0.624, 3.282, 23.471], [0.071, 0.918, 15.408], [2.372, 7.234, 23.109], [3.902, 4.496, 19.82], [7.627, 6.087, 23.534], [9.371, 0.51, 21.722], [5.873, 0.516, 21.72], [7.337, 6.271, 16.28], [7.83, 7.13, 19.079], [5.758, 1.563, 13.754], [0.434, 9.859, 19.918], [9.372, 5.766, 21.716], [9.369, 8.487, 21.529], [4.121, 6.089, 23.529], [5.725, 3.452, 19.362], [7.62, 9.901, 22.015], [5.872, 1.991, 23.101], [2.194, 7.51, 18.662], [2.262, 3.151, 19.053], [6.327, 1.607, 19.088], [9.191, 3.813, 17.537], [2.372, 1.992, 23.099], [4.186, 2.62, 18.238], [2.37, 5.768, 21.715], [5.781, 0.771, 16.379], [9.794, 3.855, 14.999], [4.732, 0.688, 18.286], [7.622, 0.842, 23.535], [9.373, 7.234, 23.109], [0.622, 8.529, 23.485], [5.873, 7.237, 23.111], [2.151, 4.759, 17.772], [7.617, 8.528, 23.487], [5.894, 9.201, 17.687], [3.451, 9.78, 17.083], [6.984, 9.887, 16.31], [1.138, 6.268, 15.016], [4.615, 8.533, 16.518], [2.531, 8.719, 14.559], [9.04, 1.011, 17.932], [7.231, 2.884, 15.675], [2.862, 0.85, 14.711], [4.284, 6.808, 16.623], [9.338, 2.706, 19.442], [8.775, 7.381, 15.919], [9.602, 10.133, 14.701], [8.462, 8.902, 16.828], [10.316, 8.987, 11.1], [9.208, -0.033, 12.988], [8.099, 7.354, 14.208], [6.039, 4.718, 17.814], [9.012, 5.203, 13.331], [5.583, 5.114, 15.725], [7.104, 0.632, 12.387]]}, "run_times": ["melt and quench of 2 cells with the learned potential PET-MAD, 64 runs (164 atoms): 1,967 to 5,320 s each on 4 vCPUs (AMD EPYC, Intel Xeon).", "r²SCAN relaxation, 128 runs (164 atoms): 101 to 835 s each on 16 vCPUs (AMD EPYC, Intel Xeon).", "HSE06 single point, 4 runs (164 atoms): 487 to 615 s each on 16 vCPUs (AMD EPYC)."]}